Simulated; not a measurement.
{"formula": "RaGa2Te4", "space_group": "I422", "property": "orbital make-up of the electronic states", "method": {"name": "r²SCAN+rVV10, with Löwdin's projections of the states", "program": "our DFT code", "known_error": "In our tests on 61 crystals, our DFT code and VASP agreed within 0.05 eV on a centre and 1 point on a share nine times in ten, but another choice of orbitals often changes a share by 10 to 60% of itself, and typically moves a centre by 0.1 eV, or by 0.3 for an early metal's d and 0.7 for a metal's p."}, "notes": ["Our DFT code projects the states on free atoms' orbitals, made orthogonal by Löwdin's method, and our own script averages over energy, so counts and shares are approximate.", "A shell's centre is the mean energy of the middle 80% of its filled states, over all its element's atoms, and its marks are the means around their 10% and 90% points. Its count includes its share of the bonds, so a formally empty shell has one too.", "Energies are from the valence-band top, and states are counted down to −17 eV. A shell may have gaps between its marks, so its centre is a mean and needn't be a level. Weight in a distant band can pull a mark far out, and the centre too.", "The shares of the highest filled and the lowest empty state are means over any states that are degenerate with them. Those within 0.3 eV can differ, since a flatter band nearby can outweigh that state.", "The rest of the states lies in shells that aren't named, such as most elements' outer s, or in no orbital, as between the atoms. Most metals' empty p shells aren't projected on, so their neighbours' counts and shares take in part of that weight.", "The empty d shell of Ra is projected on for the shares, and not for the counts.", "The d shell of Ra is wide enough to take in part of the neighbours' states, so its weight in the filled states can be too high.", "These states are calculated without spin–orbit coupling, which would split Te 5p.", "The remaining notes are on the crystal's structure and ground state.", "Nearly all the compounds of Ra from which the hull is built are copies of like elements' compounds, so a missing competing phase is likelier than usual.", "Without spin–orbit coupling, a narrow gap in r²SCAN+rVV10 of a compound of Sb, Te, Hg or Tl can be too wide as well as too narrow.", "With spin–orbit coupling a gap in r²SCAN+rVV10 is usually too narrow, so it needn't be nearer the real one than the gap without."], "caution": "The crystal's structure or ground state is in some doubt; see the notes after the results.", "structure": {"cell": {"a": 8.681, "c": 6.738}, "sites": [["Ra", "2a", 0, 0, 0], ["Ga", "4c", 0, 0.5, 0], ["Te", "8j", 0.1655, 0.6655, 0.25]], "relaxed_in": "r²SCAN+rVV10", "starting_structure": "a calculated one, made by putting other elements into a structure from the Materials Project or the Crystallography Open Database, with its cell estimated from like compounds, by learned potentials and a fit to DFT's volumes"}, "values": {"filled_shells": {"Ga 4s": {"electrons_per_atom": 1.1, "centre_eV": -6.38, "lower_mark_eV": -11.4, "upper_mark_eV": -4.0}, "Ga 4p": {"electrons_per_atom": 1.9, "centre_eV": null, "lower_mark_eV": null, "upper_mark_eV": -1.2}, "Te 5s": {"electrons_per_atom": 1.7, "centre_eV": -10.25, "lower_mark_eV": -11.7, "upper_mark_eV": -6.4}, "Te 5p": {"electrons_per_atom": 4.6, "centre_eV": -1.66, "lower_mark_eV": -4.4, "upper_mark_eV": -0.4}}, "shares_within_0.3_eV_of_the_valence_band_top_percent": {"Te 5p": 92, "Ga 4p": 3, "Ra 6d": 2, "the rest": 2}, "shares_within_0.3_eV_of_the_conduction_band_bottom_percent": {"Ga 4s": 41, "Te 5p": 36, "Ra 6d": 16, "Ga 4p": 2, "the rest": 4}, "shares_of_the_highest_filled_state_percent": {"Te 5p": 87, "Ga 4p": 12, "the rest": 1}, "shares_of_the_lowest_empty_state_percent": {"Ga 4s": 43, "Te 5p": 35, "Ra 6d": 18, "the rest": 4}}, "ground_state": {"method": "r²SCAN+rVV10", "program": "our DFT code", "energy_above_hull_meV_per_atom": 6, "magnetic_order": "none"}, "notes_on_the_results": {"notes": ["Part of Ga 4p lies far down, among the s bands, which pull its lower mark down to −10.8 eV, and can pull its centre too, which comes out at −4.47 eV, so neither is given as a value.", "The remaining notes are on the crystal's structure and ground state.", "The crystal lies 6 meV per atom above another structure of this formula, one built by analogy with a form of BaAl₂Te₄, in space group P4/nbm."]}, "run_times": {"this_property": ["Our DFT code, r²SCAN+rVV10 single point with density of states, 2 runs (7 atoms, 6×6×6 k-mesh, 11×11×11 k-mesh for the density of states): 24 to 46 s each on 16 vCPUs.", "Of these, the runs added for the analysis of the shells (methods run: r²SCAN+rVV10) used 6.4 vCPU-minutes.", "Of these, the runs added for the analysis of the band edges (methods run: r²SCAN+rVV10) used 12 vCPU-minutes.", "A calculation may also rest on runs that weren't added for it."]}}